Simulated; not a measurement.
{"formula": "C5H13Cl3N2Zn", "space_group": "P2_1", "property": "spin–orbit splittings at the band edges", "method": {"name": "r²SCAN with spin–orbit coupling", "program": "dft", "known_error": "In our tests on 11 semiconductors with no atom heavier than tellurium, r²SCAN's split-off energies were typically 5% under the measured ones (in Carrier and Wei, arXiv:cond-mat/0403409), while its gaps are usually too narrow, and its spin splittings have had only one test against measurement (Sakano et al., arXiv:1205.3005)."}, "notes": ["The bands, and so the gap, were made self-consistent with spin–orbit coupling, with no atom moved.", "Coordinates of k are in the reciprocal axes of the conventional cell.", "The remaining notes are on the crystal's structure and ground state.", "In a crystal of molecules, the gap in r²SCAN+rVV10 was typically 35 to 45% narrower than by G₀W₀ in our tests."], "structure": {"cell": {"a": 6.861, "b": 7.991, "c": 9.605, "beta": 105.01}, "sites": [["N", "2a", 0.1207, 0, 0.2343], ["N", "2a", 0.3206, 0.3175, 0.3025], ["H", "2a", 0.0366, 0.5711, 0.6137], ["H", "2a", 0.0062, 0.3313, 0.2539], ["H", "2a", 0.0065, 0.0375, 0.1483], ["H", "2a", 0.1309, 0.3504, 0.4405], ["H", "2a", 0.227, 0.0529, 0.4547], ["H", "2a", 0.214, 0.265, 0.0842], ["H", "2a", 0.3138, 0.967, 0.0989], ["H", "2a", 0.3273, 0.4431, 0.2808], ["H", "2a", 0.3367, 0.7079, 0.7765], ["H", "2a", 0.4421, 0.2895, 0.3887], ["H", "2a", 0.4368, 0.9875, 0.2835], ["H", "2a", 0.4588, 0.7066, 0.9634], ["H", "2a", 0.4396, 0.8956, 0.8649], ["Zn", "2a", 0.065, 0.7526, 0.2597], ["C", "2a", 0.1078, 0.0964, 0.3628], ["C", "2a", 0.1277, 0.2825, 0.3417], ["C", "2a", 0.3125, 0.0354, 0.197], ["C", "2a", 0.3391, 0.2209, 0.1717], ["C", "2a", 0.4614, 0.7604, 0.8598], ["Cl", "2a", 0.1532, 0.6129, 0.081], ["Cl", "2a", 0.2541, 0.2257, 0.7356], ["Cl", "2a", 0.2978, 0.6763, 0.4658]], "relaxed_in": "r²SCAN+rVV10", "starting_structure": "a measured one from the Crystallography Open Database"}, "values": {"r²SCAN_gap_without_the_coupling_eV": 5.76, "r²SCAN_gap_with_the_coupling_eV": 5.75, "valence_top_at": "near k = (0.46, 0, −0.08)", "conduction_bottom_at": "Γ", "valence_spin_splitting_meV": 5, "valence_spin_splitting_coefficient_α_eV_Å": "under 0.05", "conduction_spin_splitting_meV": 0, "conduction_spin_splitting_coefficient_α_eV_Å": "under 0.05"}, "ground_state": {"method": "r²SCAN+rVV10", "program": "dft", "energy_above_hull_meV_per_atom": 85, "magnetic_order": "none"}, "notes_on_the_results": {"notes": ["Without the coupling, neither edge is a threefold level that lies clear of the other bands, so no split-off energy is given.", "Spins at the valence edge: the band's two branches lie 5.2 meV apart. The edge lies 0.077 Å⁻¹ from the zone-boundary point k = (0.5, 0, 0), where time reversal makes them meet, and 1.6 meV higher than the band there. Near that point they have no splitting that is linear in k, or one with a coefficient under 0.05 eV Å. The fit gives about 0.048, which is too small to be resolved here.", "Spins at the conduction edge: the band's two branches lie within 1 meV of each other. Near Γ they have no splitting that is linear in k, or one with a coefficient under 0.05 eV Å.", "The remaining notes are on the crystal's structure and ground state.", "Its volume ends 5% smaller than in the measured structure from which it began. The calculation leaves out thermal and zero-point expansion."]}, "run_times": {"this_property": ["r²SCAN single point, 2 runs (48 atoms): 13 s (24 k-points) and 36 s (72 k-points) on 16 vCPUs (Intel Xeon).", "r²SCAN single point with band energies, 2 runs (48 atoms, 24 k-points): 28 s (bands at 20 k-points) and 48 s (bands at 71 k-points) on 16 vCPUs (Intel Xeon).", "r²SCAN+SOC single point with band energies (48 atoms, 24 k-points, with a search for the band edges over many further k-points): 3.0 min on 16 vCPUs (Intel Xeon).", "Together these used 81 vCPU-minutes."]}}